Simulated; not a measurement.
{"formula": "FePd12Ga3", "space_group": "P4/mmm", "property": "altermagnetism and spin splitting", "method": {"name": "r²SCAN", "program": "dft", "known_error": "Its classing of a given order agreed with a second analysis for all 137 antiferromagnets in our tests, so it is as sure as the calculated order and structure."}, "notes": ["The remaining notes are on the crystal's structure and ground state.", "r²SCAN puts the magnetic metals Cr, Fe and Co too low in energy beside many of their compounds, so one that has been made can seem unstable, most of all where that element is among its competing phases.", "r²SCAN can give a metal moments that are too large, or that the real one lacks, and can choose the wrong order."], "structure": {"cell": {"a": 3.896, "c": 15.38}, "sites": [["Fe", "1a", 0, 0, 0], ["Pd", "1c", 0.5, 0.5, 0], ["Pd", "1d", 0.5, 0.5, 0.5], ["Pd", "2h", 0.5, 0.5, 0.2481], ["Pd", "4i", 0, 0.5, 0.1226], ["Pd", "4i", 0, 0.5, 0.374], ["Ga", "1b", 0, 0, 0.5], ["Ga", "2g", 0, 0, 0.2513]], "relaxed_in": "r²SCAN", "starting_structure": "a calculated one from the Alexandria database"}, "values": {"is_altermagnet": false, "largest_spin_moment_within_a_sphere_μB": 3.56}, "ground_state": {"method": "r²SCAN", "program": "dft", "energy_above_hull_meV_per_atom": 49, "magnetic_order": "antiferromagnetic"}, "notes_on_the_results": {"notes": ["In the calculated order, spins are parallel out to 14.05 Å, and opposed in all of the Fe–Fe pairs at 15.38 Å and in none at 15.59 Å. The real crystal's pattern can be another.", "It isn't an altermagnet, since a translation takes one spin's atoms to the other's, which makes the two spins' bands the same at every k-point. None of the orders that were searched is one."]}}